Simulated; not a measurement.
{"formula": "Ge2SeS", "space_group": "P2_1/m", "property": "lattice thermal conductivity", "of": {"temperature_K": 300}, "method": {"name": "the phonons' Boltzmann equation with three-phonon, four-phonon and isotope scattering, and wave-like tunnelling between branches, on forces from r²SCAN+rVV10", "program": "The DFT code, phono3py 4.13 and FourPhonon 1.3, with our own scripts for the force constants", "known_error": "In our test of r²SCAN+rVV10 near 300 K on 14 crystals of layers or chains, and none of molecules, it was typically a factor of 1.4 from the measured value, and mostly too high."}, "notes": ["The conductivity is the ordered model's. Scattering by disorder is left out, so the disordered alloy's may be several times lower, above all where it mixes unlike masses.", "The conductivity is a mean over directions, for the perfect lattice as it is at 0 K, whether or not that survives to this temperature.", "The force constants were fitted to the forces in 178 randomly displaced supercells, with Born charges found by perturbation theory with r²SCAN.", "Across weak bonds the value is the least sure: in three layered crystals, other random supercells moved it by 11 to 24%, and the ratio of the best direction to the worst by up to 37%.", "The strongest bonds set the cubic forces' share, which says little of a loosely held atom.", "The carriers' medians are weighted by the heat that each mode carries, and that of the free path needn't be the product of the other two. These medians follow whichever modes still carry the heat, so more scattering can raise them.", "The carriers' speed along a direction is only its part that way, and the figures that name no direction are of the mean.", "Branches are counted from the lowest at each wavevector.", "The phonons' mesh has 1,275 wavevectors, and a listed mode's share of the heat is that of all its equivalent wavevectors together. The modes nearest Γ also stand for the longer waves that the mesh misses, so their shares, and those of the lowest frequencies, depend on the mesh.", "Tunnelling between branches is in the conductivity, and is left out of the shares of the heat and of the medians. Tunnelling isn't calculated again for any figure in grains, with one isotope or without four-phonon scattering.", "The grains' walls are taken to scatter every phonon.", "Wavevectors q are in the reciprocal axes of the conventional cell.", "The remaining notes are on the crystal's structure and ground state.", "The gap in r²SCAN+rVV10 is typically 20 to 30% too narrow, by our tests."], "structure": {"cell": {"a": 4.499, "b": 3.708, "c": 10.725, "beta": 90.54}, "sites": [["Ge", "2e", 0.1103, 0.25, 0.3669], ["Ge", "2e", 0.3631, 0.25, 0.8847], ["Se", "2e", 0.5082, 0.25, 0.6536], ["S", "2e", 0.9856, 0.25, 0.1462]], "relaxed_in": "r²SCAN+rVV10", "starting_structure": "an ordered model of a disordered alloy, made by putting other elements into a structure from the Materials Project or the Crystallography Open Database and relaxing it with the learned potential PET-OMat"}, "values": {"conductivity_W_per_m_K": 4.2, "conductivity_by_axis_W_per_m_K": {"a": 3.1, "b": 8.3, "c": 1.2}, "isotopically_pure_conductivity_W_per_m_K": 4.4, "conductivity_in_100_nm_grains_W_per_m_K": 3.1, "lattice_thermal_diffusivity_mm2_per_s": 2.4, "isochoric_heat_capacity_MJ_per_m3_K": 1.75, "heat_carriers": {"median_free_path_nm": 24, "median_speed_km_per_s": 1.8, "median_lifetime_ps": 13, "percent_of_heat_capacity_that_carries_half_the_heat": 2.7}, "heat_carriers_along_the_best_direction": {"median_speed_km_per_s": 1.7, "median_lifetime_ps": 11, "percent_of_heat_capacity_that_carries_half_the_heat": 2.5}, "heat_carriers_along_the_worst_direction": {"median_speed_km_per_s": 1.3, "median_lifetime_ps": 33, "percent_of_heat_capacity_that_carries_half_the_heat": 0.18}, "frequency_below_which_heat_is_carried_cm-1": {"50%": 52, "90%": 110}, "percent_of_heat_by_frequency_cm-1": {"0 to 20": 13, "20 to 40": 23, "40 to 60": 24, "60 to 80": 17, "80 to 100": 10, "100 to 120": 6, "120 to 140": 2, "140 to 160": 0, "160 to 180": 0, "180 to 200": 1, "over 200": 4}, "percent_of_heat_by_branch": {"1": 18, "2": 16, "3": 17, "4": 6, "5": 15, "6": 8, "7 to 24": 19}, "modes_that_carry_the_most_heat": [{"branch": 3, "at": "q = (0, 1/17, 0)", "equivalent_wavevectors": 2, "frequency_cm-1": 23, "speed_km_per_s": 4.3, "lifetime_ps": 56, "percent_of_heat": 1.7}, {"branch": 3, "at": "q = (1/15, 0, 0)", "equivalent_wavevectors": 2, "frequency_cm-1": 14, "speed_km_per_s": 2.9, "lifetime_ps": 140, "percent_of_heat": 1.7}, {"branch": 3, "at": "q = (0, 1/17, 1/5)", "equivalent_wavevectors": 4, "frequency_cm-1": 29, "speed_km_per_s": 3.6, "lifetime_ps": 37, "percent_of_heat": 1.6}, {"branch": 3, "at": "q = (1/15, 1/17, 0)", "equivalent_wavevectors": 4, "frequency_cm-1": 31, "speed_km_per_s": 4.2, "lifetime_ps": 25, "percent_of_heat": 1.2}, {"branch": 3, "at": "q = (0, 0, 1/5)", "equivalent_wavevectors": 2, "frequency_cm-1": 19, "speed_km_per_s": 2.9, "lifetime_ps": 60, "percent_of_heat": 1.0}, {"branch": 3, "at": "q = (1/15, 1/17, −1/5)", "equivalent_wavevectors": 4, "frequency_cm-1": 34, "speed_km_per_s": 3.6, "lifetime_ps": 25, "percent_of_heat": 0.9}, {"branch": 3, "at": "q = (1/15, 1/17, 1/5)", "equivalent_wavevectors": 4, "frequency_cm-1": 35, "speed_km_per_s": 3.7, "lifetime_ps": 23, "percent_of_heat": 0.9}, {"branch": 2, "at": "q = (0, 1/17, 1/5)", "equivalent_wavevectors": 4, "frequency_cm-1": 18, "speed_km_per_s": 2.3, "lifetime_ps": 42, "percent_of_heat": 0.7}], "heat_capacity_weighted_anharmonic_linewidth_percent_of_frequency": 1.3, "cubic_forces_at_classical_thermal_displacements_percent_of_harmonic": 19, "four_phonon_percent_of_heat_carrying_phonons_scattering": 10, "tunnelling_percent_of_conductivity": 2}, "ground_state": {"method": "r²SCAN+rVV10", "program": "dft", "energy_above_hull_meV_per_atom": 30, "magnetic_order": "none"}, "notes_on_the_results": {"notes": ["The conductivity would be 13% higher without four-phonon scattering, and 6% lower in the relaxation-time approximation.", "Our own correction for the longest sound waves, which phono3py's mesh samples poorly, gives 7% of the conductivity.", "A separate calculation of its harmonic spectrum, by frozen waves, found no imaginary mode at its own wavevectors."]}, "run_times": {"this_property": ["Drawing of randomly displaced supercells: 1 s on 4 vCPUs (Intel Xeon).", "r²SCAN+rVV10 single point, 144 runs: from 7 s (32 atoms, 2×2×2 k-mesh) to 20 s (40 atoms, 10 k-points) on 16 vCPUs, summing to 28 min.", "r²SCAN+rVV10 single point, 38 runs (24 atoms, 12 k-points): 16 to 27 s each on 4 vCPUs, summing to 12 min.", "r²SCAN DFPT permittivity and Born charges with their ground state (8 atoms, 120 k-points, 360-point k-mesh for the density and further k-points of its own for the field's response): 80 s on 16 vCPUs (AMD EPYC).", "phono3py and FourPhonon, phonon Boltzmann transport with three-phonon scattering and randomly sampled four-phonon processes, after a fit of force constants to given forces (8 atoms, 1,275 three-phonon q-points): 5.0 min on 16 vCPUs (Intel Xeon).", "Together these used 9.9 vCPU-hours."]}}